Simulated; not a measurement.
{"formula": "LiTi3S6", "space_group": "P-3m1", "property": "optical response and colour of a metal", "method": {"name": "r²SCAN+rVV10", "program": "dft", "known_error": "In our tests on 21 metals, its reflectance near 633 nm missed the measured one by 4 percentage points in the median, but by 19 to 28 in copper, TiN and AuAl₂, and in an earlier test by 38 in VN."}, "notes": ["The spectrum is that of independent particles, without local fields or spin–orbit coupling. The free electrons' damping isn't calculated, but taken as 0.1 eV. The transitions between bands are smeared by 0.1 eV, and their lifetimes, which would smooth peaks and dips, are left out.", "A reflectance is a flat surface's at normal incidence, and the colour is that of its mirror reflection in daylight. They and ε are means over polarisations. The film is free-standing and has that mean ε, and the sunlight is AM1.5G. The sphere is far smaller than the wavelength, and a value for a range is a mean over photon energy. The dip is the lowest clear local minimum from 390 to 750 nm, and its place is only rough.", "Local fields would change ε most for light polarised perpendicular to its layers.", "The lowest plasmon is taken as the first energy at which ε₁ rises through zero with an ε₂ under 2, or under 5 if that zero is sharp. The strongest peak of energy loss can lie far higher."], "caution": "The crystal's structure or ground state is in some doubt; see the notes after the results.", "values": {"unscreened_plasma_energy_of_free_electrons_eV": 2.37, "least_unscreened_plasma_energy_over_polarisations_eV": 0.56, "polarisation_of_plasmon_and_onset": "across c", "lowest_plasmon_eV": 0.66, "interband_onset_eV": null, "width_of_clear_window_above_plasmon_eV": 0.0, "reflectance_percent": {"450 nm": 28, "550 nm": 38, "633 nm": 42, "650 nm": 40}, "permittivity_at_633_nm": {"ε1": 8.5, "ε2": 15}, "dip_in_reflectance": {"wavelength_nm": 400, "reflectance_percent": 25}, "interband_ε2": {"0.5 eV": 2.4, "0.75 eV": 2.5, "1 eV": 3.0, "1.25 eV": 8.8, "1.5 eV": 8.8, "2 eV": 15, "3 eV": 4.8, "5 eV": 9.8}, "colour_CIELAB": {"L*": 68, "a*": 2, "b*": 13, "C*": 13}, "sunlight_absorbed_by_an_opaque_piece_percent": 65, "daylight_through_a_10_nm_film_percent": 42, "width_of_hyperbolic_range_eV": 0.04, "absorption_of_a_small_sphere_in_water_um2_per_um3": {"400 to 700 nm": 15, "700 to 1350 nm": 3.8}, "mean_interband_ε2_from_800_to_2500_nm": 4.9}, "structure": {"cell": {"a": 3.414, "c": 17.627}, "sites": [["Li", "1a", 0, 0, 0], ["Ti", "1b", 0, 0, 0.5], ["Ti", "2c", 0, 0, 0.1774], ["S", "2d", "1/3", "2/3", 0.092], ["S", "2d", "1/3", "2/3", 0.4203], ["S", "2d", "1/3", "2/3", 0.7446]], "relaxed_in": "r²SCAN+rVV10", "starting_structure": "a calculated one from the Materials Project"}, "ground_state": {"method": "r²SCAN+rVV10", "program": "dft", "energy_above_hull_meV_per_atom": 18, "magnetic_order": "none"}, "notes_on_the_results": {"notes": ["The free electrons' plasma energy is 2.37 eV (2.9 across c and 0.6 along c). The plasmon is given for light polarised across c, where the crystal conducts best. With the transitions between bands, the lowest plasmon lies at 0.66 eV, where that polarisation's ε₁ rises through zero and ε₂, with the free electrons' part, is 4.3. With such a loss a zero counts only if its width is under a fifth of its energy, and this one's width is 0.12 eV, which depends on the assumed damping. By axis, the lowest plasmons are: 0.66 eV across c and none under 8 eV (a zero at 0.17 eV is too damped) along c.", "Up to 8 eV, the mean ε₂ of the transitions between bands has local peaks of 15 at 2.0 eV and 11 at 4.4 eV. For light polarised across c, the ε₂ of the transitions between bands is already over 1 at 0.3 eV, the lowest energy that is looked at, so no onset is given. It is over 1 at the plasmon, so no clear window, in which it would stay under 1, opens there.", "At 633 nm, by axis, ε is 8.5 + 20i across c and 8.4 + 5.4i along c. Depending on the polarisation, it reflects 49% across c and 29% along c, a contrast of 20 points.", "Between 0.5 and 5 eV, a small sphere of it in water absorbs with its most prominent peak at 0.62 eV, where its cross-section for each volume is 11 μm² per μm³ and ε is −3.6 + 4.1i for the polarisation that absorbs most. By 5 eV that cross-section has risen further, to 45. The sphere's plasmon needs ε₁ near −3.5 and a small ε₂.", "From 5.68 eV to 6.38 eV, ε₁ is negative for one polarisation and positive for another, and that is the widest of several such stretches. But to count as hyperbolic it has to be larger in size than ε₂ in both, and no such range is 0.05 eV wide. Within that stretch it comes nearest at 6.04 eV, where ε is −1.2 + 5.7i across c and 1.1 + 6.2i along c.", "The remaining notes are on the crystal's structure and ground state.", "The crystal's relaxation moved far from the starting structure.", "The crystal lies 18 meV per atom above another structure of this formula, one built by analogy with a form of Ti₃RuS₆, in space group R-3."]}, "run_times": {"this_property": ["r²SCAN+rVV10 single point with independent-particle optics (10 atoms, 441 k-points, 68 empty bands): 13 min on 4 vCPUs (AMD EPYC)."]}}